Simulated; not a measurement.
{"material": "amorphous Sc₀.₇Ga₀.₃O₁.₅ on 4H-SiC", "family": "amorphous insulators on GaN and silicon carbide", "design": {"channel": "4H-SiC", "host": "Sc", "guest": "Ga", "share": 0.3, "nitrogen": 0}, "what": "one cell of amorphous Sc₀.₇Ga₀.₃O₁.₅", "formula": "Ga13Sc31O66", "method": "Quenched from the melt with the learned potential PET-MAD, which also gave the vibrations, and relaxed with its cell in r²SCAN (our DFT code). The gap with vibrations is from one snapshot, so its difference from the gap at rest is noisy. A gap is at Γ. It passes over one filled level for every 20 anions, and up to as many empty ones that are spread over fewer than ten atoms. Our DFT code is version 0.2.0, and VASP is version 6.6.1, in our patched build r10. PET-MAD gives forces in two ways, as the gradient of its energy and by a quicker direct prediction, which needn't agree with it. This cell was quenched with the gradient, and the glasses in the method's own check against measurements with the direct forces. The optical permittivity is from r²SCAN in VASP.", "check_against_measurements": {"summary": "Barriers for holes were compared with 18 photoemission values from three groups, mostly of simple oxides on GaN. A change of insulator within one group's values was 0.63 eV off, against 1.03 eV for predicting no change, but among the metal oxides alone it was hardly better than predicting no change. Barriers for electrons failed the same check (1.6 eV off, no better than no change), and oxynitrides, the interface's own dipole and the other properties are unchecked.", "properties": {"barrier for holes": {"bar": "missed, with an error in a change of 0.63 eV, where 0.5 was allowed and predicting no change gives 1.03", "least_change_taken_as_resolved": "0.65 eV"}}, "failed": {"barrier for electrons": "an error in a change of 1.63 eV, against a bar of 0.50 and 1.60 for predicting no change"}}, "known_limit": "Against 12 measured cases on GaN and SiC, ten of this method's conduction edges were within about 0.8 eV, as often high as low. MgO's was about 3 eV too low, and that of an oxide of Al and Ti 1.5 eV too high. So a change in the barrier for electrons between insulators was no better than predicting none.", "caveats": ["By our own rule, a cell is partly crystallised if its cations' strongest Bragg peak is over half a perfect crystal's. Glassy ones have 0.15 to 0.4 of it, and some lie between.", "The hybrid's gaps of these glasses can miss those of real films by about 2 eV either way. Silica's is 9.9 eV against a measured 8.9 (Afanas'ev and Stesmans, 2000), and MgO's barriers on GaN are 2.3 eV for holes and 0.1 for electrons, against a measured 1.2 and 2.8 (Supardan and colleagues, 2019)."], "quench_ps": 14.7, "partly_crystallised": false, "density_g_cm3": 3.985, "optical_permittivity_zz": 3.833, "gap_ev": {"r2scan": 4.088, "hse06": 5.167, "dielectric_dependent_pbe0": 6.017, "dielectric_dependent_pbe0_with_vibrations": 5.808}, "cations": {"Ga": {"anions_around": 4.308, "median_bond_angstrom": 1.862}, "Sc": {"anions_around": 5.806, "median_bond_angstrom": 2.115}}, "largest_force_left_ev_angstrom": 0.051, "structure_from_learned_potential": {"lattice_angstrom": [[11.208, 0.0, 0.0], [0.0, 11.208, 0.0], [0.0, 0.0, 11.208]], "sites_fractional": [["O", 0.6165, 0.6916, 0.068], ["Ga", 0.2349, 0.9204, 0.2845], ["O", 0.4413, 0.4377, 0.3424], ["O", 0.6386, 0.2689, 0.4338], ["Ga", 0.4877, 0.7738, 0.9991], ["O", 0.1435, 0.3772, 0.2689], ["Ga", 0.4995, 0.2844, 0.3435], ["O", 0.6461, 0.0602, 0.805], ["O", 0.5223, 0.8573, 0.8581], ["Sc", 0.268, 0.3869, 0.4074], ["O", 0.6441, 0.3507, 0.9748], ["Sc", 0.6845, 0.94, 0.9299], ["O", 0.3001, 0.9715, 0.666], ["Sc", 0.4192, 0.2812, 0.7119], ["O", 0.8133, 0.6597, 0.2597], ["O", 0.0102, 0.3214, 0.7382], ["O", 0.8025, 0.203, 0.6665], ["Sc", 0.7005, 0.2281, 0.8191], ["Ga", 0.0017, 0.2533, 0.8841], ["O", 0.004, 0.6217, 0.3845], ["O", 0.9026, 0.1824, 0.4492], ["Ga", 0.2922, 0.8275, 0.5918], ["Ga", 0.8048, 0.366, 0.031], ["O", 0.3123, 0.0021, 0.9043], ["Sc", 0.9842, 0.7338, 0.2253], ["O", 0.0927, 0.1183, 0.9119], ["O", 0.4574, 0.6407, 0.9021], ["O", 0.8462, 0.2397, 0.9313], ["Ga", 0.5149, 0.5613, 0.4178], ["Sc", 0.17, 0.3507, 0.6714], ["O", 0.2691, 0.5698, 0.4573], ["O", 0.6382, 0.5713, 0.7822], ["Sc", 0.644, 0.4665, 0.6261], ["O", 0.1232, 0.8548, 0.8338], ["O", 0.0602, 0.089, 0.5981], ["Sc", 0.8246, 0.6244, 0.4527], ["O", 0.8313, 0.5105, 0.9542], ["Sc", 0.9328, 0.8475, 0.8831], ["O", 0.3904, 0.9929, 0.26], ["Sc", 0.4788, 0.2838, 0.0366], ["O", 0.8504, 0.9666, 0.997], ["Sc", 0.5829, 0.0426, 0.2309], ["Sc", 0.5626, 0.8409, 0.4403], ["O", 0.3816, 0.8579, 0.4621], ["O", 0.8147, 0.4562, 0.6655], ["O", 0.3537, 0.8163, 0.0721], ["O", 0.9818, 0.661, 0.8427], ["Sc", 0.3646, 0.001, 0.0833], ["Sc", 0.1409, 0.0182, 0.7422], ["O", 0.6714, 0.5309, 0.4614], ["O", 0.6586, 0.8806, 0.2625], ["O", 0.022, 0.576, 0.1443], ["O", 0.3012, 0.203, 0.0652], ["Sc", 0.7719, 0.8413, 0.6396], ["Sc", 0.6387, 0.1381, 0.5603], ["O", 0.1095, 0.3162, 0.5044], ["O", 0.199, 0.0235, 0.4068], ["O", 0.138, 0.7703, 0.5722], ["O", 0.4692, 0.1209, 0.6245], ["O", 0.5859, 0.8262, 0.6236], ["O", 0.1642, 0.773, 0.2958], ["O", 0.7517, 0.0996, 0.2645], ["Sc", 0.1879, 0.8146, 0.9986], ["Sc", 0.3755, 0.0516, 0.4631], ["O", 0.2459, 0.2018, 0.7502], ["O", 0.853, 0.3597, 0.185], ["Sc", 0.9817, 0.4647, 0.2796], ["Sc", 0.7984, 0.9527, 0.3612], ["Sc", 0.515, 0.7075, 0.734], ["O", 0.1806, 0.9611, 0.1255], ["O", 0.0178, 0.8095, 0.0551], ["O", 0.5506, 0.9921, 0.0561], ["O", 0.4856, 0.575, 0.5875], ["O", 0.4519, 0.1962, 0.8752], ["O", 0.9419, 0.9087, 0.2695], ["Ga", 0.8993, 0.0736, 0.6244], ["Sc", 0.1305, 0.6879, 0.7432], ["Sc", 0.7941, 0.2616, 0.3296], ["Sc", 0.4535, 0.0158, 0.7834], ["O", 0.9206, 0.9481, 0.7316], ["O", 0.5605, 0.0289, 0.4257], ["O", 0.3426, 0.4404, 0.7858], ["Sc", 0.1401, 0.2642, 0.1359], ["O", 0.8784, 0.4167, 0.4186], ["O", 0.0418, 0.1475, 0.2194], ["O", 0.5357, 0.694, 0.3282], ["O", 0.8553, 0.6855, 0.6242], ["O", 0.1549, 0.5296, 0.6728], ["Sc", 0.9145, 0.3338, 0.5777], ["Ga", 0.6662, 0.7192, 0.2253], ["Ga", 0.1506, 0.6799, 0.4327], ["Sc", 0.0236, 0.5416, 0.9784], ["O", 0.7507, 0.7958, 0.455], ["O", 0.3545, 0.2199, 0.3906], ["O", 0.5957, 0.3093, 0.6931], ["O", 0.0686, 0.361, 0.9951], ["O", 0.3289, 0.7055, 0.7013], ["O", 0.7657, 0.792, 0.8315], ["Ga", 0.3329, 0.5315, 0.9203], ["Ga", 0.3217, 0.5422, 0.6235], ["O", 0.4356, 0.4533, 0.0264], ["O", 0.3347, 0.3732, 0.5773], ["Ga", 0.2645, 0.1616, 0.9086], ["Sc", 0.0782, 0.1546, 0.4189], ["Sc", 0.989, 0.9958, 0.123], ["Sc", 0.8237, 0.6014, 0.7793], ["O", 0.1964, 0.6228, 0.9354], ["Sc", 0.6008, 0.5347, 0.9598], ["O", 0.7729, 0.0038, 0.5422], ["O", 0.536, 0.2234, 0.195]]}, "structure_after_r2scan": {"lattice_angstrom": [[11.275, 0.038, -0.162], [0.038, 11.353, -0.111], [-0.162, -0.111, 10.928]], "sites_fractional": [["O", 0.6066, 0.6864, 0.0549], ["Ga", 0.2451, 0.9172, 0.2884], ["O", 0.4378, 0.4362, 0.3438], ["O", 0.6474, 0.2718, 0.4451], ["Ga", 0.4707, 0.7559, 0.9848], ["O", 0.1489, 0.369, 0.2681], ["Ga", 0.5073, 0.2904, 0.3529], ["O", 0.6486, 0.0507, 0.8038], ["O", 0.5176, 0.8491, 0.8578], ["Sc", 0.2678, 0.3814, 0.4121], ["O", 0.6485, 0.3523, 0.9766], ["Sc", 0.6805, 0.9347, 0.9356], ["O", 0.3111, 0.9693, 0.6594], ["Sc", 0.4255, 0.2679, 0.6984], ["O", 0.8038, 0.6608, 0.2512], ["O", 0.0148, 0.341, 0.7451], ["O", 0.8067, 0.1979, 0.6768], ["Sc", 0.6943, 0.2219, 0.8271], ["Ga", 0.0007, 0.2608, 0.8855], ["O", 0.9981, 0.6245, 0.3821], ["O", 0.9053, 0.1897, 0.4559], ["Ga", 0.2897, 0.8325, 0.5771], ["Ga", 0.8109, 0.3699, 0.0293], ["O", 0.3151, 0.0315, 0.8908], ["Sc", 0.9698, 0.7303, 0.2235], ["O", 0.1113, 0.1446, 0.9113], ["O", 0.4399, 0.6208, 0.8845], ["O", 0.8481, 0.2394, 0.9312], ["Ga", 0.5173, 0.5635, 0.4038], ["Sc", 0.179, 0.3581, 0.6871], ["O", 0.2559, 0.5663, 0.4452], ["O", 0.6347, 0.5701, 0.7764], ["Sc", 0.6418, 0.4597, 0.617], ["O", 0.1302, 0.8572, 0.8474], ["O", 0.0604, 0.0838, 0.6123], ["Sc", 0.8209, 0.6194, 0.4464], ["O", 0.8357, 0.51, 0.9503], ["Sc", 0.9294, 0.8449, 0.8849], ["O", 0.3917, 0.0044, 0.2555], ["Sc", 0.4859, 0.2852, 0.0434], ["O", 0.8472, 0.9664, 0.0], ["Sc", 0.5799, 0.0475, 0.2256], ["Sc", 0.5573, 0.8407, 0.4307], ["O", 0.371, 0.8577, 0.4389], ["O", 0.8087, 0.4547, 0.664], ["O", 0.3529, 0.8236, 0.0628], ["O", 0.9845, 0.6619, 0.8376], ["Sc", 0.3554, 0.0088, 0.0728], ["Sc", 0.1676, 0.0252, 0.7568], ["O", 0.6706, 0.525, 0.4483], ["O", 0.6515, 0.8812, 0.2457], ["O", 0.0187, 0.5749, 0.1465], ["O", 0.3119, 0.2081, 0.0704], ["Sc", 0.767, 0.8403, 0.6378], ["Sc", 0.6483, 0.1335, 0.5626], ["O", 0.1232, 0.3117, 0.5104], ["O", 0.2048, 0.0275, 0.4078], ["O", 0.1373, 0.7711, 0.5652], ["O", 0.4795, 0.114, 0.6232], ["O", 0.5795, 0.8309, 0.6179], ["O", 0.1635, 0.774, 0.283], ["O", 0.7524, 0.0969, 0.2672], ["Sc", 0.1787, 0.7993, 0.0199], ["Sc", 0.3809, 0.0547, 0.462], ["O", 0.258, 0.1937, 0.7239], ["O", 0.8513, 0.3613, 0.1892], ["Sc", 0.9883, 0.4582, 0.279], ["Sc", 0.791, 0.9475, 0.3591], ["Sc", 0.5171, 0.7076, 0.7245], ["O", 0.1791, 0.9608, 0.1264], ["O", 0.0069, 0.8083, 0.0605], ["O", 0.5425, 0.0146, 0.0451], ["O", 0.4869, 0.5837, 0.574], ["O", 0.4675, 0.2058, 0.8703], ["O", 0.9387, 0.9047, 0.279], ["Ga", 0.9024, 0.0678, 0.6364], ["Sc", 0.132, 0.6982, 0.7433], ["Sc", 0.7958, 0.2595, 0.329], ["Sc", 0.4595, 0.0137, 0.7839], ["O", 0.9096, 0.9355, 0.7312], ["O", 0.5651, 0.0242, 0.4238], ["O", 0.2818, 0.3752, 0.8588], ["Sc", 0.141, 0.2504, 0.1333], ["O", 0.8871, 0.4209, 0.4226], ["O", 0.0392, 0.1449, 0.2249], ["O", 0.53, 0.6939, 0.3142], ["O", 0.8463, 0.683, 0.62], ["O", 0.1799, 0.5384, 0.6923], ["Sc", 0.914, 0.3336, 0.5837], ["Ga", 0.6588, 0.7209, 0.2146], ["Ga", 0.1457, 0.6832, 0.4198], ["Sc", 0.0244, 0.538, 0.9768], ["O", 0.7397, 0.7941, 0.4487], ["O", 0.3696, 0.2254, 0.4104], ["O", 0.5994, 0.3068, 0.6926], ["O", 0.053, 0.3624, 0.0137], ["O", 0.3341, 0.7159, 0.687], ["O", 0.7617, 0.7871, 0.8331], ["Ga", 0.3217, 0.5148, 0.9381], ["Ga", 0.3213, 0.5624, 0.6048], ["O", 0.4467, 0.4559, 0.0368], ["O", 0.3443, 0.3957, 0.5996], ["Ga", 0.2801, 0.2038, 0.8982], ["Sc", 0.0782, 0.1506, 0.432], ["Sc", 0.985, 0.992, 0.1344], ["Sc", 0.8201, 0.6019, 0.7788], ["O", 0.1963, 0.6192, 0.9548], ["Sc", 0.5954, 0.5286, 0.9535], ["O", 0.7785, 0.0027, 0.5406], ["O", 0.5494, 0.2306, 0.2044]]}, "run_times": ["r²SCAN and HSE06 on the channel's crystal in our DFT code (8 atoms): 8 s on 16 vCPUs (Intel Xeon).", "melt and quench of the insulator on the channel with PET-MAD, 10 runs (280 atoms): 1,276 to 1,896 s each on 16 vCPUs (AMD EPYC).", "r²SCAN relaxation of the stack in our DFT code, 10 runs (376 atoms): 144 to 460 s each on 16 vCPUs (Intel Xeon).", "melt, quench and vibrations of the glass with PET-MAD, on its energy's gradient, 6 runs (110 atoms): 4,168 to 4,472 s each on 4 vCPUs (AMD EPYC).", "r²SCAN relaxation of the glass in our DFT code, 6 runs (110 atoms): 102 to 1,292 s each on 16 vCPUs (AMD EPYC, Intel Xeon).", "levels of the glass in our DFT code, once with HSE06 and twice with dielectric-dependent PBE0, 6 runs (110 atoms): 238 to 646 s each on 16 vCPUs (AMD EPYC, Intel Xeon)."]}